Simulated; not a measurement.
{"stack_from_the_bottom_up": "Cu(111) | Al-terminated Al2Ti(001)", "subject": "The electrical resistance and the adhesion of a clean, sharp join of two conductors, as at the floor of a via in a chip's wiring.", "series": ["Sharp joins with Cu(111) (what changes is the other conductor, and with it the match of the lattices)", "Sharp joins with Al-terminated Al2Ti(001) (what changes is the other conductor, and with it the match of the lattices)"], "method": {"structure": "Plane-wave PAW r²SCAN in our DFT code, at 0 K, with a smooth cutoff centred on 450 eV and no spin–orbit coupling. The slab has 150 atoms and 97 Å², with vacuum beyond it and a dipole correction. Its crystals share one plane lattice, at which each bulk was relaxed along the normal. Each lead's outer planes keep that bulk's spacing, and the upper ones move as one block. The rest was relaxed with 10 k-points in the plane and 0.2 eV of Gaussian smearing, without spin.", "search": "The learned potentials PET-MAD-XS and PET-MAD proposed forms, in 360 relaxations and short anneals. Those varied each crystal's translation and twin, and the number of each lead's atoms at its face (by whole formula units), which come from or go to its bulk. 2 of 2 independent searches ended within 0.01 J/m² of PET-MAD's lowest. r²SCAN relaxed 6 forms, and the lowest that kept both leads' crystals whole is given. The faces, their terminations and orientation, and the repeat were chosen, and not searched. The interfaces were kept sharp, so mixing and reaction weren't tried.", "resistance": "Landauer transmission at zero bias between two semi-infinite perfect crystals, from plane-wave PAW DFT in our DFT code, in r²SCAN, PBEsol and LAK (the meta-GGA of Lebeda, Aschebrock and Kümmel), all on one structure. The junction's potential comes from a slab of 312 atoms, with about 15 Å or more of each crystal, k-points that span 38 Å or more, a Gaussian smearing of 0.1 eV and no search for lower electronic states. Each crystal's potential comes from a bulk run of its own. The plane waves fade out smoothly around 450 eV in r²SCAN, 360 eV in PBEsol and 570 eV in LAK. The conductance per area, G, is averaged over the electrons' energies at 300 K, with the atoms at rest, and is summed over 50 inequivalent k-points in r²SCAN, on a fixed mesh of 12×8. With G₁ and G₂ the perfect crystals' ballistic conductances, the specific resistance is 1/G − (1/G₁ + 1/G₂)/2, a formula that takes the arriving electrons' directions to be randomised. 1 fΩ m² is 10⁻¹⁵ Ω m².", "adhesion": "The work of adhesion parts two materials. A bare lead is left with a perfect, pure face, for which any atoms come from or go to its bulk. Each half keeps the stack's plane lattice, and was shaken and relaxed by r²SCAN, with no search for reconstructions. The energies are single points with 18 k-points and 0.15 eV of smearing, extrapolated to none, each with a search for lower electronic states, which tries other magnetic orders in r²SCAN only. PBEsol and RPBE use r²SCAN's structures, scaled evenly to their own mean volume of the two leads."}, "checks_and_errors": {"resistance": "This method missed its lab check. On sharp joins of 27 pairs of elemental metals, the main method differed from the resistances measured in cold, mostly sputtered multilayers by a factor of 1.8 on average, with 16 too high, and several off by over threefold. A magnet counted by a quarter of the sum of its two spins' resistances. Without the 4 pairs that mix most in those samples the mean factor was 1.6. Where two pairs' measurements differ by over 75%, it ordered them rightly 83% of the time. Through a layer of h-BN it was many orders of magnitude under the one measurement, whose transferred sheet may not have been in clean contact. We found no usable measurement for a conducting liner, a residue or a compound's join. As a second code, SIESTA with TBtrans repeated 88 of our smaller junctions in PBEsol, on the same structures and by the same formula. Of those, 53 had a liner or residue, and 81 were drawn at random. It gave no result on 2 more. It hadn't finished 2 more. Our DFT code's whole resistance differed from SIESTA's by a median 1.9%, and by at most 17%.", "adhesion": "Works of adhesion missed our lab check, on 12 similar pairs, nearly all with Cu. Clean cells at 0 K differed from the measurements, most of which were made hot, by 99% of their size on average (10 too high).", "our_tests_of_these_stacks": "In 12 stacks, longer leads with refined k-points moved the resistance by under 4%, but by 9% through graphene. In eight, denser k-points moved the work by under 1%. Relaxing 4 Å more of each lead moved the work by up to 3%, and the resistance by up to 4% in six joins and by 5, 9 and 21% through three crystalline films. In 12 joins drawn at random, a search of twice the effort from another seed found a form over 0.01 J/m² lower once, by 0.02 J/m². Another orientation can change both values far more. ", "limits": "A real join is often rough, mixed or contaminated. A small repeat has no widely spaced misfit dislocations, and fixes the crystals' orientation and strain."}, "layers_in_r²SCAN": {"lower Cu": {"crystal": "fcc", "surface_cells": 18, "principal_strains_in_the_plane_percent": [-0.2, -2.4], "strain_along_the_normal_percent": 0.9}, "upper Al2Ti": {"crystal": "space group Cmmm", "axes_of_its_indices_A": [3.9, 12.1, 4.0], "surface_cells": 4, "principal_strains_in_the_plane_percent": [2.5, 0.2], "strain_along_the_normal_percent": -0.9, "least_angle_between_its_closest_rows_and_those_of_the_crystal_below_deg": 2}, "atoms_added_to_the_lower_and_the_upper_lead's_perfect_face": [0, 0]}, "resistance": {"by_method": {"r²SCAN": {"specific_resistance_fOhm_m2": 4.35, "conductance_per_fOhm_m2": 0.1593, "perfect_crystal's_ballistic_conductance_per_fOhm_m2": {"lower Cu": 1.12, "upper Al2Ti": 0.339}, "percent_of_channels_reflected": {"lower Cu": 85.8, "upper Al2Ti": 53.0}, "percent_that_must_reflect_for_want_of_a_channel_at_the_same_wavevector_of_this_cell": {"lower Cu": 70.0, "upper Al2Ti": 1.0}, "change_in_the_resistance_on_every_other_k_point_percent": -0.4}, "PBEsol": {"specific_resistance_fOhm_m2": 4.26, "conductance_per_fOhm_m2": 0.1615, "perfect_crystal's_ballistic_conductance_per_fOhm_m2": {"lower Cu": 1.12, "upper Al2Ti": 0.336}, "percent_of_channels_reflected": {"lower Cu": 85.6, "upper Al2Ti": 51.9}, "percent_that_must_reflect_for_want_of_a_channel_at_the_same_wavevector_of_this_cell": {"lower Cu": 70.0, "upper Al2Ti": 1.0}, "change_in_the_resistance_on_every_other_k_point_percent": -2.8}, "LAK": {"specific_resistance_fOhm_m2": 4.42, "conductance_per_fOhm_m2": 0.1577, "perfect_crystal's_ballistic_conductance_per_fOhm_m2": {"lower Cu": 1.12, "upper Al2Ti": 0.338}, "percent_of_channels_reflected": {"lower Cu": 85.9, "upper Al2Ti": 53.3}, "percent_that_must_reflect_for_want_of_a_channel_at_the_same_wavevector_of_this_cell": {"lower Cu": 70.0, "upper Al2Ti": 0.0}, "change_in_the_resistance_on_every_other_k_point_percent": 0.0}}, "range_across_methods_as_percent_of_their_mean": 3.7, "what_it_adds_to_a_via_of_10_by_10_nm_in_r²SCAN_ohm": 43.5, "specific_resistance_if_the_join_scattered_every_electron_at_random_from_r²SCAN's_leads_fOhm_m2": 1.92}, "adhesion": {"lower Cu | upper Al2Ti": {"work_of_adhesion_J_m2": {"r²SCAN": 2.95, "PBEsol": 3.07, "RPBE": 2.35}, "work_functions_of_the_parted_faces_in_r²SCAN_eV": {"lower half": 4.9, "upper half": 4.12}}}, "the_last_work_in_two_codes_by_r²SCAN_on_the_relaxation's_k_points_J_m2": {"VASP": 2.96, "our DFT code": 2.95}, "other_low_forms": [{"r²SCAN_energy_over_the_given_form_J_m2": 0.004, "r²SCAN_specific_resistance_fOhm_m2": 4.37}], "bonds_and_charges_in_r²SCAN": {"lower Cu | upper Al2Ti": {"spacing_of_the_two_first_layers_A": 2.13, "their_ranges_of_heights_A": [0.66, 0.22], "pairs_of_the_two_materials": {"Cu-Al": {"shortest_A": 2.37, "within_3.04_A": {"per_nm2": 39.1, "mean_A": 2.63}}, "Cu-Ti": {"shortest_A": 3.77}}, "atoms_at_the_interface": {"lower Cu": {"Cu": {"atoms": 18, "mean_bader_charge_e": -0.35, "mean_hirshfeld_moment_muB": 0.0}}, "upper Al2Ti": {"Al": {"atoms": 12, "mean_bader_charge_e": 0.3, "mean_hirshfeld_moment_muB": 0.0}}}}, "the leads' deeper relaxed planes": {"lower Cu": {"Cu": {"atoms": 36, "mean_bader_charge_e": 0.0, "mean_hirshfeld_moment_muB": 0.0}}, "upper Al2Ti": {"Ti": {"atoms": 8, "mean_bader_charge_e": 0.87, "mean_hirshfeld_moment_muB": -0.01}, "Al": {"atoms": 16, "mean_bader_charge_e": -0.44, "mean_hirshfeld_moment_muB": 0.0}}}, "net_bader_charge_e_per_nm2": {"lower Cu": -6.6, "upper Al2Ti": 6.6}}, "structure": {"about": "The relaxed slab. Its first 36 atoms and its next 24 are perfect crystal, which the lower and the upper lead continue.", "cell_A": [[8.5898, 0.0, 0.0], [-2.3411, 11.3006, 0.0], [0.0, 0.0, 32.0]], "atoms_A": [["Cu", 5.702, 4.943, 8.583], ["Cu", 5.659, 7.454, 8.583], ["Cu", 5.616, 9.965, 8.583], ["Cu", 7.914, 1.176, 8.583], ["Cu", -0.719, 3.687, 8.583], ["Cu", -0.762, 6.198, 8.583], ["Cu", -0.805, 8.71, 8.583], ["Cu", -0.848, 11.221, 8.583], ["Cu", 1.45, 2.431, 8.583], ["Cu", 1.407, 4.943, 8.583], ["Cu", 1.364, 7.454, 8.583], ["Cu", 1.321, 9.965, 8.583], ["Cu", 3.619, 1.176, 8.583], ["Cu", 3.576, 3.687, 8.583], ["Cu", 3.533, 6.198, 8.583], ["Cu", 3.49, 8.71, 8.583], ["Cu", 3.447, 11.221, 8.583], ["Cu", 5.745, 2.431, 8.583], ["Cu", 4.98, 6.178, 6.5], ["Cu", 4.937, 8.69, 6.5], ["Cu", 4.894, 11.201, 6.5], ["Cu", 7.192, 2.412, 6.5], ["Cu", 7.149, 4.923, 6.5], ["Cu", -1.484, 7.434, 6.5], ["Cu", -1.527, 9.945, 6.5], ["Cu", 0.771, 1.156, 6.5], ["Cu", 0.728, 3.667, 6.5], ["Cu", 0.685, 6.178, 6.5], ["Cu", 0.642, 8.69, 6.5], ["Cu", 0.599, 11.201, 6.5], ["Cu", 2.897, 2.412, 6.5], ["Cu", 2.854, 4.923, 6.5], ["Cu", 2.811, 7.434, 6.5], ["Cu", 2.768, 9.945, 6.5], ["Cu", 5.066, 1.156, 6.5], ["Cu", 5.023, 3.667, 6.5], ["Ti", 5.595, 2.239, 22.93], ["Ti", 0.13, 7.889, 22.93], ["Ti", 5.987, 10.714, 22.93], ["Ti", 2.862, 5.064, 22.93], ["Ti", 0.069, 2.417, 22.93], ["Ti", 3.193, 8.068, 22.93], ["Ti", 0.46, 10.893, 22.93], ["Ti", 5.926, 5.243, 22.93], ["Al", 3.224, 10.804, 22.93], ["Al", 0.099, 5.153, 22.93], ["Al", 5.956, 7.978, 22.93], ["Al", 2.832, 2.328, 22.93], ["Al", 4.198, 0.915, 24.909], ["Al", -1.267, 6.566, 24.909], ["Al", 4.59, 9.391, 24.909], ["Al", 1.466, 3.741, 24.909], ["Al", 7.135, 3.687, 24.909], ["Al", 1.669, 9.337, 24.909], ["Al", 1.278, 0.862, 24.909], ["Al", 4.402, 6.512, 24.909], ["Al", 7.119, 0.969, 24.909], ["Al", 1.654, 6.619, 24.909], ["Al", -1.079, 9.445, 24.909], ["Al", 4.386, 3.794, 24.909], ["Cu", 7.853, 1.257, 14.772], ["Cu", 7.775, 3.758, 14.743], ["Cu", -0.85, 6.234, 14.627], ["Cu", -0.888, 8.731, 14.738], ["Cu", -0.921, 11.255, 14.766], ["Cu", 1.37, 2.482, 14.81], ["Cu", 1.291, 5.05, 14.826], ["Cu", 1.261, 7.557, 14.811], ["Cu", 1.224, 10.078, 14.793], ["Cu", 3.505, 1.284, 14.724], ["Cu", 3.463, 3.759, 14.859], ["Cu", 3.427, 6.257, 14.846], ["Cu", 3.377, 8.759, 14.937], ["Cu", 3.382, 11.245, 15.027], ["Cu", 5.66, 2.448, 15.286], ["Cu", 5.656, 5.032, 15.274], ["Cu", 5.587, 7.549, 15.044], ["Cu", 5.579, 10.052, 14.908], ["Cu", 7.129, 2.462, 12.733], ["Cu", 7.076, 4.967, 12.672], ["Cu", -1.563, 7.504, 12.68], ["Cu", -1.599, 10.011, 12.709], ["Cu", 0.716, 1.228, 12.713], ["Cu", 0.669, 3.741, 12.73], ["Cu", 0.639, 6.255, 12.68], ["Cu", 0.583, 8.762, 12.709], ["Cu", 0.546, 11.275, 12.688], ["Cu", 2.845, 2.5, 12.687], ["Cu", 2.807, 4.985, 12.74], ["Cu", 2.77, 7.495, 12.752], ["Cu", 2.724, 10.004, 12.769], ["Cu", 5.041, 1.209, 12.821], ["Cu", 4.998, 3.707, 12.918], ["Cu", 4.955, 6.212, 12.874], ["Cu", 4.881, 8.734, 12.834], ["Cu", 4.837, 11.24, 12.766], ["Cu", 6.411, 3.694, 10.66], ["Cu", 6.372, 6.218, 10.645], ["Cu", 6.322, 8.736, 10.65], ["Cu", -2.301, 11.245, 10.652], ["Cu", -0.001, 2.457, 10.651], ["Cu", -0.041, 4.966, 10.64], ["Cu", -0.088, 7.482, 10.633], ["Cu", -0.129, 9.991, 10.641], ["Cu", 2.172, 1.205, 10.636], ["Cu", 2.126, 3.718, 10.639], ["Cu", 2.101, 6.218, 10.648], ["Cu", 2.048, 8.726, 10.663], ["Cu", 2.011, 11.241, 10.667], ["Cu", 4.314, 2.447, 10.692], ["Cu", 4.272, 4.952, 10.715], ["Cu", 4.224, 7.463, 10.7], ["Cu", 4.172, 9.971, 10.678], ["Cu", 6.467, 1.185, 10.672], ["Al", 4.233, 0.829, 16.949], ["Al", -1.315, 6.672, 16.909], ["Al", 4.575, 9.365, 17.013], ["Al", 1.496, 3.749, 16.921], ["Al", 7.123, 3.694, 17.079], ["Al", 1.731, 9.262, 17.024], ["Al", 1.273, 0.984, 16.981], ["Al", 4.437, 6.537, 17.088], ["Al", 7.059, 0.905, 17.055], ["Al", 1.677, 6.522, 16.999], ["Al", -1.138, 9.544, 16.995], ["Al", 4.382, 3.769, 17.126], ["Ti", 5.613, 2.234, 19.05], ["Ti", 0.141, 7.908, 18.989], ["Ti", 6.004, 10.751, 19.038], ["Ti", 2.879, 5.071, 19.043], ["Ti", 0.048, 2.409, 19.023], ["Ti", 3.172, 8.03, 19.053], ["Ti", 0.438, 10.878, 18.996], ["Ti", 5.923, 5.238, 19.046], ["Al", 3.215, 10.778, 18.956], ["Al", 0.102, 5.162, 18.895], ["Al", 5.962, 7.999, 18.949], ["Al", 2.827, 2.318, 18.926], ["Al", 4.188, 0.908, 20.956], ["Al", -1.255, 6.57, 20.951], ["Al", 4.591, 9.391, 20.963], ["Al", 1.461, 3.74, 20.954], ["Al", 7.141, 3.692, 20.98], ["Al", 1.664, 9.338, 20.975], ["Al", 1.283, 0.866, 20.976], ["Al", 4.41, 6.512, 20.986], ["Al", 7.115, 0.966, 20.985], ["Al", 1.643, 6.616, 20.978], ["Al", -1.079, 9.445, 20.972], ["Al", 4.385, 3.786, 20.983]]}, "run_times": ["r²SCAN relaxation of a bulk crystal, in our DFT code (1 atoms): 5 s on 8 vCPUs (AMD EPYC).", "r²SCAN relaxation of a bulk crystal, in our DFT code (6 atoms): 13 s on 16 vCPUs (AMD EPYC).", "r²SCAN relaxation of the bulk crystals on their common plane lattice, in our DFT code (1 atoms): 48 s on 16 vCPUs (AMD EPYC).", "search for the stack's forms with the learned potentials PET-MAD-XS and PET-MAD, 2 runs (150 atoms): 708 to 751 s each on 16 vCPUs (AMD EPYC).", "r²SCAN relaxation of the stack, in our DFT code, 6 runs (145 to 150 atoms): 114 to 1,087 s each on 32 vCPUs (AMD EPYC, Intel Xeon).", "r²SCAN single point of a strained bulk crystal, in our DFT code (1 atoms): 133 s on 16 vCPUs (Intel Xeon).", "r²SCAN single point, in our DFT code, 2 runs (150 atoms): 153 to 174 s each on one H100.", "r²SCAN relaxation of one of the parted halves, in our DFT code, 2 runs (60 to 90 atoms): 130 to 298 s each on 16 vCPUs (Intel Xeon).", "r²SCAN single point, in our DFT code, 2 runs (60 to 90 atoms): 831 to 3,495 s each on 16 vCPUs (AMD EPYC, Intel Xeon).", "PBEsol relaxation of a bulk crystal, in our DFT code (1 atoms): 5 s on 8 vCPUs (AMD EPYC).", "PBEsol relaxation of a bulk crystal, in our DFT code (6 atoms): 18 s on 16 vCPUs (AMD EPYC).", "PBEsol single point, in our DFT code, 2 runs (60 to 90 atoms): 333 to 391 s each on 16 vCPUs (AMD EPYC, Intel Xeon).", "RPBE relaxation of a bulk crystal, in our DFT code (1 atoms): 5 s on 8 vCPUs (AMD EPYC).", "RPBE relaxation of a bulk crystal, in our DFT code (6 atoms): 21 s on 16 vCPUs (AMD EPYC).", "RPBE single point, in our DFT code, 2 runs (60 to 90 atoms): 135 to 392 s each on 16 vCPUs (AMD EPYC).", "PBEsol single point, in our DFT code (150 atoms): 33 s on one H100.", "RPBE single point, in our DFT code (150 atoms): 42 s on one H100.", "r²SCAN transmission in our DFT code, 2 runs (312 atoms): 154 to 160 s each on one H100.", "PBEsol transmission in our DFT code (312 atoms): 127 s on one H100.", "LAK transmission in our DFT code (312 atoms): 219 s on one H100."]}